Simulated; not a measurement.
{"formula": "RbLi2MoBr8", "space_group": "P-1", "property": "band gap", "method": {"name": "HSE06, without phonons or spin–orbit coupling", "program": "dft", "known_error": "In our one test on a magnet of a 4d or 5d metal HSE06's gap was about 2 eV wider than the measured one, and in 44 magnetic insulators of 3d metals it missed by 0.7 eV on average."}, "notes": ["An atomic sphere holds only a third to three quarters of a 4d or 5d ion's spin.", "The remaining notes are on the crystal's structure and ground state.", "r²SCAN+U+rVV10 can choose the wrong magnetic order, or give one to a crystal that really has none."], "caution": "The crystal's structure or ground state is in some doubt; see the notes after the results.", "values": {"band_gap_eV": 0.28, "gap_type": "direct", "valence_top_at": "Γ", "conduction_bottom_at": "Γ", "least_direct_gap_eV": 0.28, "sizes_of_the_largest_moments_within_atomic_spheres_μB": {"Mo": 0.98, "Br": 0.12}}, "structure": {"cell": {"a": 6.241, "b": 6.809, "c": 9.152, "alpha": 84.24, "beta": 77.2, "gamma": 66.21}, "sites": [["Rb", "1a", 0, 0, 0], ["Li", "2i", 0.4439, 0.4874, 0.1834], ["Mo", "1b", 0, 0, 0.5], ["Br", "2i", 0.0341, 0.7064, 0.3292], ["Br", "2i", 0.2043, 0.7018, 0.6777], ["Br", "2i", 0.3946, 0.9922, 0.3634], ["Br", "2i", 0.3718, 0.2969, 0.9944]], "relaxed_in": "r²SCAN+U+rVV10 (U = 2.7 eV on Mo)", "starting_structure": "a calculated one from the Alexandria database"}, "ground_state": {"method": "r²SCAN+U+rVV10", "program": "dft", "energy_above_hull_meV_per_atom": 138, "band_gap_eV": 0.0, "magnetic_order": "ferromagnetic"}, "notes_on_the_results": {"notes": ["Both edges belong to the majority spin.", "The remaining notes are on the crystal's structure and ground state.", "The crystal comes out as a metal with its U, which suits insulators: a U favours moments, and an order of charges or orbitals that would open a gap can be missed."]}, "run_times": {"this_property": ["HSE06 single point with band energies, 4 runs (12 atoms, 48 k-points, bands at 7 k-points, spin-polarised): 58 to 85 s each on 32 vCPUs (Intel Xeon), summing to 4.8 min.", "PBEsol+U single point, 4 runs (12 atoms, 12 k-points, spin-polarised): 9 to 18 s each on 4 vCPUs (Intel Xeon), summing to 60 s.", "PBEsol+U search for the lowest filling of the orbitals (12 atoms, 12 k-points, spin-polarised, light settings): 62 s on 4 vCPUs (Intel Xeon).", "Together these used 2.7 vCPU-hours."]}}